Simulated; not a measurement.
{"formula": "SrGeO4H2", "space_group": "I-42d", "property": "refractive index and optical absorption", "method": {"name": "r²SCAN by independent particles, moved to HSE06's gap, without excitons, local fields, phonons or spin–orbit coupling", "program": "dft", "known_error": "In our tests on 54 crystals with direct gaps over 1.2 eV, it missed the refractive index measured below the gap by 3% on average, while Abbe numbers were about a quarter too high, and absorption near the edge was often only half the measured."}, "notes": ["The onsets share the error of HSE06's gap. In our tests on 19 crystals other than halides to which it gave over 6 eV, HSE06 missed the measured gap, mostly an edge of absorption, by 0.65 eV on average, and was usually too narrow.", "The remaining notes are on the crystal's structure and ground state.", "A real form can lie above another if it is made at high pressure or temperature. DFT can also misrank two forms, as r²SCAN puts rutile above anatase, and hcp Co above bcc.", "The gap in r²SCAN is typically 20 to 30% too narrow, by our tests."], "caution": "The crystal's structure or ground state is in some doubt; see the notes after the results.", "values": {"refractive_index_at_long_wavelengths": 1.69, "electronic_permittivity": 2.86, "refractive_index_at_589_nm": 1.71, "refractive_index_at_589_nm_by_polarisation": {"across c": 1.72, "along c": 1.68}, "birefringence_at_long_wavelengths": 0.033, "birefringence_at_589_nm": 0.034, "abbe_number": 60, "onset_of_direct_absorption_at_1_per_μm_eV": 6.26, "onset_above_band_gap_eV": 0.09, "onset_of_direct_absorption_at_10_per_μm_eV": 6.86, "direct_absorption_at_589_nm_per_μm": 0, "efficiency_of_an_ideal_solar_cell_0.5_μm_thick_by_direct_absorption_percent": 0.0}, "structure": {"cell": {"a": 7.329, "c": 6.723}, "sites": [["Sr", "4a", 0, 0, 0], ["Ge", "4b", 0, 0, 0.5], ["O", "16e", 0.0871, 0.172, 0.3438], ["H", "8d", 0.6747, 0.25, 0.125]], "relaxed_in": "r²SCAN", "starting_structure": "a calculated one from the Materials Project"}, "ground_state": {"method": "r²SCAN", "program": "dft", "energy_above_hull_meV_per_atom": 16, "magnetic_order": "none"}, "notes_on_the_results": {"notes": ["Every transition is moved up by 1.17 eV, which makes the least direct gap 6.25 eV, as in HSE06. The band gap in HSE06 is 6.17 eV, and without phonons nothing is absorbed between the two.", "The transition across r²SCAN's least direct gap, at Γ, is allowed: its Kane energy 2|p|²/m is 4.50 eV, as a mean over polarisations (5.4 across c and 2.7 along c). That is summed over the 3 transitions within about 0.03 eV of the lowest.", "The polarisations' onsets lie close together: their spread, from where one reaches 1 per μm to where all do, is 0.03 eV.", "Up to 13 eV, the mean ε₂, smoothed, has peaks of 1.9 at 8.3 eV, 3.8 at 10.9 eV and 3.2 at 12.1 eV.", "The remaining notes are on the crystal's structure and ground state.", "The crystal lies 16 meV per atom above another structure of this formula, one from our own calculations in space group Cc."]}, "run_times": {"this_property": ["HSE06 single point with band energies (16 atoms, 3×3×3 k-mesh, bands at 5 k-points): 19 s on 16 vCPUs (AMD EPYC).", "r²SCAN single point with independent-particle optics, 2 runs (16 atoms, 5×5×5 k-mesh): 12 s (1 k-point for the optics, 38 empty bands) and 79 s (53 empty bands) on 4 vCPUs (AMD EPYC).", "Together these used 11 vCPU-minutes."]}}